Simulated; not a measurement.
{"material": "amorphous Sr₃₆Hf₃₅Al₂₉ oxide", "family": "amorphous high-κ oxides", "design": {"base": "Al", "second": "Sr", "second_percent": 36, "third": "Hf", "third_percent": 35, "fourth": null, "fourth_percent": 0, "nitrogen": 0}, "nominal_atomic_percent": {"Al": 11.62, "Hf": 14.03, "O": 59.92, "Sr": 14.43}, "method": "One cell of this glass, which learned potentials quenched from the melt and DFT then relaxed. One cell's values scatter about the glass's. Springs kept the hot anions from pairing. So fast a quench leaves more disorder than a real glass has, and the composition may really crystallise or unmix. VASP then calculated the cells in r²SCAN+rVV10 at one k-point, without spin. A cell counts as relaxed if no force is over 0.15 eV/Å. A learned potential proposes how the ions follow a strain or a field, and directions in which it slides are pinned. That can leave one cell's modulus a fifth too high. The moduli are Voigt's averages, an upper bound. Neighbours are counted within 1.32 times the cation's usual distance to its three nearest anions, and their means are over the cations. The mean bond length averages each kind of bond's median. The formation energy is from the elements' crystals and molecules, whose runs had their own cutoff and k-meshes, with no correction. The electrons' responses are plain r²SCAN's. The spectrum is of independent electrons on a finer mesh, with the empty bands raised by HSE06's shift. Tauc's line is fitted where α is 30,000 to 200,000 per cm, and no gap is given where it ends well below the cells' lowest transitions. The index is at 633 nm, from ε∞ in a finite field, with that spectrum's dispersion.", "check_against_measurements": {"summary": "Against measurements on dense films and bulk glasses of oxides and oxynitrides, this method's mean error, and its root-mean-square error in a change, were: density 1% low and 5% (45 cases); Young's modulus 18% low and 21% (29 cases); index 1% high and 3% (34 cases); dielectric constant κ 3% low and 37% (76 cases); Tauc gap 13% low and 23% (31 cases, and 1 with no value). Over amorphous materials of all sorts, they were 1% high and 2% for 50 bond lengths, and 1% high and 13% for 53 coordination numbers. No formation energy or thermal conductivity was compared.", "properties": {"density": {"bar": "met", "least_change_taken_as_resolved": "12%"}, "Young's modulus": {"bar": "missed, with an error in a change of 21% (23% among films), against a bar of 11% and 64% for predicting no change", "least_change_taken_as_resolved": "26%"}, "refractive index": {"bar": "missed, with an error in a change of 4.1% among films, against a bar of 3.5% and 19% for predicting no change", "least_change_taken_as_resolved": "7%"}, "dielectric constant κ": {"bar": "missed, with an error in a change of 37% (45% among films), against a bar of 15% and 90% for predicting no change", "least_change_taken_as_resolved": "57%"}, "Tauc gap": {"bar": "missed, with an error in a change of 23%, against a bar of 9% and 39% for predicting no change", "least_change_taken_as_resolved": "26%"}, "mean bond length": {"bar": "missed, with an error in a change of 2.7% among films, against a bar of 2% and 22% for predicting no change", "least_change_taken_as_resolved": "4%"}, "mean coordination number": {"bar": "missed, with an error in a change of 13% (15% among films), against a bar of 10% and 69% for predicting no change", "least_change_taken_as_resolved": "17%"}}}, "atoms_in_the_cell": {"Al": 10, "Hf": 14, "O": 57, "Sr": 14}, "density_g_per_cm3": 6.033, "youngs_modulus_gpa": 108.99, "mean_coordination": 5.921, "mean_bond_length_angstrom": 2.252, "formation_energy_ev_per_atom": -3.475, "bulk_modulus_gpa": 91.442, "shear_modulus_gpa": 41.876, "failures": [], "structure_from_the_learned_potential": {"cubic_cell_side_angstrom": 11.063, "positions_angstrom": {"Al": [[5.551, 1.57, 5.126], [9.674, 2.784, 11.007], [8.295, 8.498, 9.279], [7.901, 5.518, 2.109], [10.491, 7.298, 7.369], [5.548, 7.426, 3.402], [2.258, 9.049, 11.022], [5.189, 9.243, 9.126], [3.757, 6.846, 1.76], [8.649, 5.52, 9.504]], "Hf": [[7.14, 10.363, 4.016], [3.224, 3.668, 0.172], [1.911, 2.299, 5.844], [9.785, 7.402, 4.009], [1.689, 5.369, 8.181], [7.334, 4.661, 4.815], [8.852, 1.365, 5.98], [2.554, 8.525, 8.187], [1.129, 2.563, 9.044], [1.27, 8.614, 2.419], [6.267, 3.481, 10.483], [9.999, 4.427, 6.619], [0.509, 10.0, 5.154], [7.43, 0.726, 9.435]], "O": [[1.703, 4.587, 10.085], [9.3, 5.963, 7.896], [0.497, 5.762, 6.553], [2.18, 3.873, 4.683], [4.035, 1.717, 6.034], [0.559, 6.777, 3.08], [1.431, 1.246, 7.645], [3.13, 6.606, 7.539], [5.659, 10.732, 9.887], [9.612, 4.494, 10.591], [9.151, 5.818, 5.152], [8.495, 4.194, 3.114], [10.789, 2.788, 5.633], [3.989, 5.291, 1.115], [8.653, 7.135, 10.327], [9.323, 8.561, 7.882], [2.59, 1.929, 10.285], [2.529, 3.626, 7.57], [3.88, 8.407, 10.022], [6.739, 6.12, 3.354], [4.586, 4.355, 9.791], [1.695, 9.452, 6.719], [5.708, 8.782, 4.502], [8.57, 0.786, 4.087], [8.257, 3.398, 6.195], [7.066, 4.893, 9.175], [10.687, 9.38, 3.306], [4.29, 9.57, 7.652], [1.625, 0.624, 4.744], [8.666, 1.02, 7.986], [6.984, 4.806, 0.819], [8.311, 8.712, 4.324], [6.589, 8.252, 8.828], [2.115, 3.181, 1.771], [3.961, 6.568, 3.503], [10.203, 10.974, 6.149], [10.788, 8.033, 5.704], [6.027, 3.133, 4.484], [10.979, 3.947, 8.265], [1.845, 9.871, 9.523], [7.212, 10.522, 2.075], [6.82, 0.584, 5.91], [2.165, 8.953, 4.132], [5.326, 0.482, 3.745], [10.758, 1.69, 10.104], [8.475, 10.076, 10.044], [5.209, 7.877, 1.68], [2.591, 10.078, 1.38], [0.769, 7.281, 8.664], [10.119, 2.372, 1.569], [0.343, 8.945, 0.567], [5.008, 2.573, 0.794], [7.972, 2.11, 10.812], [6.059, 2.146, 8.889], [2.338, 7.481, 0.975], [9.108, 6.805, 2.095], [6.207, 5.699, 6.019]], "Sr": [[9.01, 9.174, 1.224], [3.797, 10.209, 5.258], [2.169, 6.609, 5.058], [1.11, 1.043, 1.127], [0.033, 6.404, 0.201], [4.062, 3.947, 3.197], [4.925, 10.848, 1.331], [5.705, 6.561, 10.573], [5.096, 4.201, 7.458], [3.916, 0.923, 8.481], [0.071, 3.823, 3.204], [7.726, 2.084, 2.288], [10.693, 10.598, 8.546], [7.202, 7.767, 6.413]]}}, "structure_relaxed_by_dft": {"cubic_cell_side_angstrom": 11.054, "positions_angstrom": {"Al": [[5.553, 1.572, 5.13], [9.659, 2.772, 10.993], [8.295, 8.487, 9.271], [7.887, 5.521, 2.108], [10.481, 7.283, 7.356], [5.54, 7.43, 3.393], [2.249, 9.042, 11.006], [5.185, 9.227, 9.123], [3.753, 6.834, 1.754], [8.64, 5.515, 9.502]], "Hf": [[7.137, 10.38, 4.01], [3.234, 3.64, 0.183], [1.905, 2.287, 5.851], [9.777, 7.407, 4.001], [1.685, 5.361, 8.185], [7.34, 4.68, 4.827], [8.884, 1.384, 5.969], [2.558, 8.511, 8.178], [1.137, 2.567, 9.055], [1.278, 8.608, 2.408], [6.271, 3.466, 10.462], [9.995, 4.431, 6.612], [0.515, 9.986, 5.142], [7.422, 0.72, 9.419]], "O": [[1.705, 4.553, 10.087], [9.301, 5.949, 7.9], [0.499, 5.768, 6.557], [2.161, 3.887, 4.703], [4.021, 1.706, 6.027], [0.557, 6.77, 3.078], [1.426, 1.251, 7.638], [3.142, 6.591, 7.544], [5.656, 10.718, 9.874], [9.603, 4.479, 10.577], [9.165, 5.817, 5.152], [8.481, 4.202, 3.123], [10.765, 2.758, 5.642], [3.983, 5.273, 1.12], [8.654, 7.127, 10.322], [9.313, 8.549, 7.865], [2.597, 1.901, 10.29], [2.529, 3.614, 7.568], [3.865, 8.395, 10.01], [6.733, 6.123, 3.358], [4.576, 4.339, 9.786], [1.702, 9.449, 6.71], [5.696, 8.795, 4.484], [8.568, 0.816, 4.077], [8.25, 3.41, 6.207], [7.055, 4.887, 9.167], [10.682, 9.374, 3.298], [4.308, 9.538, 7.631], [1.623, 0.627, 4.722], [8.652, 1.013, 7.964], [6.98, 4.793, 0.819], [8.295, 8.716, 4.31], [6.586, 8.235, 8.84], [2.118, 3.156, 1.785], [3.955, 6.563, 3.498], [10.21, 10.966, 6.144], [10.785, 8.027, 5.695], [6.02, 3.149, 4.521], [10.982, 3.94, 8.252], [1.86, 9.875, 9.506], [7.21, 10.535, 2.063], [6.818, 0.561, 5.889], [2.163, 8.941, 4.131], [5.326, 0.512, 3.729], [10.748, 1.681, 10.1], [8.472, 10.068, 10.03], [5.21, 7.862, 1.669], [2.594, 10.059, 1.386], [0.774, 7.276, 8.663], [10.097, 2.366, 1.569], [0.346, 8.948, 0.555], [5.019, 2.559, 0.8], [7.966, 2.099, 10.794], [6.049, 2.135, 8.869], [2.331, 7.46, 0.963], [9.1, 6.804, 2.095], [6.207, 5.731, 6.021]], "Sr": [[8.997, 9.174, 1.217], [3.798, 10.207, 5.245], [2.166, 6.601, 5.059], [1.09, 1.025, 1.139], [0.027, 6.394, 0.213], [4.051, 3.945, 3.222], [4.916, 10.884, 1.318], [5.677, 6.532, 10.548], [5.098, 4.194, 7.442], [3.907, 0.906, 8.475], [0.069, 3.822, 3.201], [7.695, 2.1, 2.284], [10.69, 10.59, 8.536], [7.132, 7.831, 6.408]]}}, "run_times": ["melt and quench on the learned potential PET-MAD-S 1.6 (with VASP's single points, to correct its pressure), 6 runs (95 to 102 atoms): 3,137 to 8,641 s each on 4 vCPUs (AMD EPYC, Intel Xeon).", "r²SCAN+rVV10 relaxation in VASP, 6 runs (95 to 102 atoms): 373 to 618 s each on 16 vCPUs (AMD EPYC, Intel Xeon).", "r²SCAN response to a field in VASP, 4 runs (100 to 102 atoms): 796 to 1,944 s each on 16 vCPUs (AMD EPYC, Intel Xeon).", "r²SCAN+rVV10 force constants in VASP, 4 runs (100 to 102 atoms): 568 to 954 s each on 16 vCPUs (AMD EPYC, Intel Xeon).", "r²SCAN+rVV10 elastic constants in VASP, 6 runs (95 to 102 atoms): 1,053 to 2,420 s each on 16 vCPUs (AMD EPYC, Intel Xeon).", "HSE06 levels in VASP, 4 runs (100 to 102 atoms): 252 to 320 s each on 16 vCPUs (AMD EPYC).", "r²SCAN optical spectrum in VASP, 4 runs (100 to 102 atoms): 383 to 1,350 s each on 16 vCPUs (AMD EPYC, Intel Xeon)."]}